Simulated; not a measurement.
{"formula": "Zr6CuAg", "space_group": "I4/mmm", "property": "plasma frequency and Fermi velocity", "method": {"name": "r²SCAN", "program": "The DFT code and BoltzTraP2 26.3.1", "known_error": "In our tests on 28 metals, its plasma frequencies missed the measured ones by 13% in the median and were mostly too high, most of all in the magnets Fe and FeSn, at 1.7 and 2.6 times the measured."}, "notes": ["BoltzTraP2 interpolated the bands from 5808 irreducible k-points. The sums over the Fermi surface are at 300 K, without spin–orbit coupling. The plasma frequency is Drude's, unscreened. All electrons are taken to have one mean free path λ, which isn't calculated. Correlations that make electrons heavier are left out."], "values": {"plasma_frequency_eV": 3.2, "rms_fermi_velocity_1e5_m_per_s": 3.75, "resistivity_times_mean_free_path_1e-16_ohm_m2": 20.0, "lowest_plasma_frequency_eV": 2.71, "highest_plasma_frequency_eV": 3.42, "resistivity_times_mean_free_path_along_best_axis_1e-16_ohm_m2": 17.1, "resistivity_times_mean_free_path_along_worst_axis_1e-16_ohm_m2": 30.3}, "structure": {"cell": {"a": 4.524, "c": 16.411}, "sites": [["Zr", "4e", 0, 0, 0.2502], ["Zr", "8g", 0, 0.5, 0.1148], ["Cu", "2a", 0, 0, 0], ["Ag", "2b", 0, 0, 0.5]], "relaxed_in": "r²SCAN", "starting_structure": "a calculated one from the Alexandria database"}, "ground_state": {"method": "r²SCAN", "program": "dft", "energy_above_hull_meV_per_atom": 40, "magnetic_order": "none"}, "notes_on_the_results": {"notes": ["The plasma frequency is 3.42 eV in the ab plane and 2.71 along c, with a root mean square of 3.20. On their own k-mesh, these sums have 0.59 states per eV and atom at the Fermi level.", "The resistivity times λ is 17.1 × 10⁻¹⁶ Ω m² in the ab plane and 30.3 along c, with a harmonic mean of 20.0."]}, "run_times": {"this_property": ["r²SCAN single point with band energies (8 atoms, 288 k-points, bands at 48 k-points): 15 s on 4 vCPUs (AMD EPYC).", "r²SCAN single point with band energies, 14 runs (8 atoms, 288 k-points): from 9 s (bands at 157 k-points) to 31 s (bands at 1,452 k-points) on 16 vCPUs (AMD EPYC), summing to 3.9 min.", "BoltzTraP2, band interpolation and Boltzmann transport, 5 runs (8 atoms, 9 bands): from 4 s (48 irreducible k-points) to 22 s (1,885 irreducible k-points) on 4 vCPUs (AMD EPYC), summing to 42 s.", "BoltzTraP2, band interpolation and Boltzmann transport (8 atoms, 9 bands, 5,808 irreducible k-points): 4.3 min on 32 vCPUs (AMD EPYC).", "Together these used 3.4 vCPU-hours."]}}